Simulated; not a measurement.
{"series": "Loss of py from Ti(py)Z4 as a neutral molecule, in the gas", "what_changes": "the ligand Z, which stays", "about": "These values are gathered from the members' own records, and the series may have further members that aren't given here. A pair of members is compared in the methods that have both. The methods disagree on it if two put it in opposite orders, each by more than any stated margin, and it's otherwise too close to tell if one is within that margin. Signs are counted likewise. A percentage is null where the mean size is within the margin. Agreement between methods doesn't show that they're right.", "quantities": [{"quantity": "the reaction's enthalpy at 298 K, in kJ/mol", "methods_and_checks": ["Single points, in Gaussian bases, on PBE0-D3(BJ) structures, with shared vibrational and spin–orbit terms. CCSD(T) is in a triple-zeta basis, with MP2's correction to quadruple zeta. A member may never have been made. The check that follows covers only the members that are marked as within it. On 25 measured binding enthalpies of neutral ligands (mostly CO on transition metals, and amines and ethers on group 13), ωB97M-V is off by a mean of 13 kJ/mol (12%), and misses the marks that were set beforehand."], "members": [{"member": "TiF4(py) (Z = F)", "ωB97M-V": 81.1, "PBE0-D3(BJ)": 78.7, "r²SCAN-D4": 82.3, "ωB97M(2)": 84.0, "CCSD(T)": 89.9}, {"member": "TiCl4(py) (Z = Cl)", "ωB97M-V": 62.3, "PBE0-D3(BJ)": 63.0, "r²SCAN-D4": 60.7, "ωB97M(2)": 65.9, "CCSD(T)": 67.4}, {"member": "Ti(NMe2)4(py) (Z = NMe2, dimethylamido)", "ωB97M-V": 28.7, "PBE0-D3(BJ)": 26.4, "r²SCAN-D4": 28.8, "ωB97M(2)": 32.8}, {"member": "Ti(OMe)4(py) (Z = OMe, methoxo)", "ωB97M-V": 52.3, "PBE0-D3(BJ)": 47.6, "r²SCAN-D4": 52.2, "ωB97M(2)": 55.8, "CCSD(T)": 60.8}], "agreement": {"margin": 4.0, "all methods": {"on_each_member's_sign": {"agree": 4, "disagree": 0}, "on_each_pair's_order": {"agree": 6, "disagree": 0}}, "PBE0-D3(BJ) against ωB97M-V": {"on_each_member's_sign": {"agree": 4, "disagree": 0}, "on_each_pair's_order": {"agree": 6, "disagree": 0}, "mean_difference": -2.17, "mean_absolute_difference_as_percent_of_the_mean_size": 4.5, "mean_absolute_difference_in_changes_between_members_as_percent_of_their_mean_size": 9.7}, "r²SCAN-D4 against ωB97M-V": {"on_each_member's_sign": {"agree": 4, "disagree": 0}, "on_each_pair's_order": {"agree": 6, "disagree": 0}, "mean_difference": -0.1, "mean_absolute_difference_as_percent_of_the_mean_size": 1.3, "mean_absolute_difference_in_changes_between_members_as_percent_of_their_mean_size": 5.1}, "ωB97M(2) against ωB97M-V": {"on_each_member's_sign": {"agree": 4, "disagree": 0}, "on_each_pair's_order": {"agree": 6, "disagree": 0}, "mean_difference": 3.53, "mean_absolute_difference_as_percent_of_the_mean_size": 6.3, "mean_absolute_difference_in_changes_between_members_as_percent_of_their_mean_size": 2.2}, "CCSD(T) against ωB97M-V": {"on_each_member's_sign": {"agree": 3, "disagree": 0}, "on_each_pair's_order": {"agree": 3, "disagree": 0}, "mean_difference": 7.47, "mean_absolute_difference_as_percent_of_the_mean_size": 11.4, "mean_absolute_difference_in_changes_between_members_as_percent_of_their_mean_size": 12.8}}}, {"quantity": "the length of the bond that breaks, in Å", "methods_and_checks": ["Relaxed in PBE0-D3(BJ), in the DFT code. On 33 measured gas-phase bond lengths, PBE0-D3(BJ) is off by a mean of 0.009 Å (0.5%), and passes the marks that were set beforehand."], "members": [{"member": "TiF4(py) (Z = F)", "PBE0-D3(BJ)": 2.305}, {"member": "TiCl4(py) (Z = Cl)", "PBE0-D3(BJ)": 2.341}, {"member": "Ti(NMe2)4(py) (Z = NMe2, dimethylamido)", "PBE0-D3(BJ)": 2.449}, {"member": "Ti(OMe)4(py) (Z = OMe, methoxo)", "PBE0-D3(BJ)": 2.362}]}]}